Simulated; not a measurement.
{"fragment": "AlCpI2", "formula": "AlC5H5I2", "abbreviations": {"Cp": "cyclopentadienyl, C5H5"}, "face": "RhAl(110)", "about": "Part of a network of reactions for the thermal atomic layer deposition of RhAl on itself. The slab was cut from the crystal at rev-vdW-DF2's lattice (a = 2.990 Å), and is 6.4 Å thick, with its lowest 50% of atoms held and Al and Rh outermost. In rev-vdW-DF2 it had the lowest surface energy of 8 endings of 5 low-index faces that aren't polar, each in its smallest cell, at chemical potentials midway between those of the film's equilibria with its two neighbouring solids. In rev-vdW-DF2's tests of this slab with Cl, CO and an adatom, a finer k-mesh than the energies' moved an energy of adsorption by up to 0.04 eV (2.3%), a wider cell (where the site was the same) by 0.009 eV (0.5%), and more held layers by 0.06 eV (3.7%), where the percentages are of those energies' mean size.", "method": "Plane-wave PAW DFT. rev-vdW-DF2 made the structures and vibrations, from starts that learned potentials proposed, and r²SCAN+rVV10, optB88-vdW and RPBE are single points on those structures. optB88-vdW is close kin to rev-vdW-DF2, so their agreement shows little, and RPBE has no dispersion, so it binds large fragments too weakly. A star marks what is adsorbed. Each fragment is alone in its cell on a clean face, where a film that grows is crowded and rough. Energies are electronic, with no zero-point energy unless they say so. The slab is Al32Rh32, with its lowest 32 atoms held, in a cell of 1.01 nm² by 25 Å, with a dipole correction. Its k-mesh is 2×2 shifted for structures and 3×3 for energies, which are extrapolated from a Gaussian smearing of 0.2 eV. Each energy had a search for lower electronic states. rev-vdW-DF2's also tested for a magnet, and the other methods have spin only where it found one. Free molecules and solids were relaxed in rev-vdW-DF2 too, in cells and meshes of their own, and each method has one cutoff for them and the slab. Atoms count as bonded within 1.22 times the sum of their covalent radii plus 0.1 Å, and hollows of different stacking aren't told apart. Wavenumbers are with the slab held still, so by the reduced mass the stretch of a bond to one of its atoms is too low, by up to about half where that atom is much the lighter.", "search": "The learned potential PET-MAD relaxed 112 starts, which were made by docking it at random sites. It then tried 96 changes to the lowest. Another learned potential relaxed 144 more starts. DFT relaxed 6 of the proposed structures. Its state came from none of those searches' starts, but from a second search or a saddle's descent.", "known_errors": ["Against 9 binding energies of H, O and small molecules on Ru, Rh and Ir, derived from measurements, the mean absolute error was 0.33 eV (29% of the mean size) in rev-vdW-DF2, 0.49 (43%) in r²SCAN+rVV10, 0.33 (29%) in optB88-vdW and 0.29 (25%) in RPBE. In rev-vdW-DF2, all of them were too strong. RPBE's error is mostly that of NH₃ and two alkanes, which it binds too weakly or not at all. In rev-vdW-DF2, 7 differences between them of over 0.2 eV (0.61 on average) were 25% off, and 100% had the right sign. So rev-vdW-DF2 missed our pass mark (0.2 eV and 25%, with differences under 50% off and 85% right in sign). Trends between faces are barely tested. No measured case had a halogen, a precursor or a large ligand, or was on Mo or a compound.", "In all 26 whole reactions that were checked against tabulated enthalpies (of metal halides, carbonyls and RuO₄), all four methods put the way from the gaseous precursor to the film too far uphill, by a mean 1.6 to 1.9 eV a molecule (47% to 57% of the mean size). Their spread doesn't show this error, and how it's shared among the steps is unknown.", "A random 75 early fragments were searched again, about three times as hard and from another seed. In rev-vdW-DF2 that found a state over 0.1 eV lower (3% of a mean formation energy) in 6 of them, by at most 0.8 eV. The larger ones among them had had about 50 to 65 starts on PET-MAD, where later ones have 112."], "first_starts_that_became_something_else_on_PET-MAD": {"Al(Cp)* + 2 I*": 84}, "adsorption_energy_eV": {"reaction": "AlCpI2(g) → AlCpI2*", "rev-vdW-DF2": -3.17, "r²SCAN+rVV10": -3.5, "optB88-vdW": -2.97, "RPBE": -0.98, "range": "2.52 eV, 95% of their mean size (0.53 eV without RPBE)", "signs": "agree"}, "formation_energy_eV": {"reaction": "Al(solid) + 5 CH4(g) + 2 HI(g) → AlCpI2* + 8.5 H2(g)", "rev-vdW-DF2": 0.71, "r²SCAN+rVV10": 0.94, "optB88-vdW": 0.72, "RPBE": 3.64, "range": "2.93 eV, 195% of their mean size (0.23 eV without RPBE)", "signs": "agree"}, "desorption": {"about": "Whole, by detailed balance with an ideal gas, assuming that every collision sticks with no barrier, on 15 sites a nm². It may react sooner. The adsorbate's atoms vibrate harmonically on a rigid slab, with imaginary modes and those under 50 cm⁻¹ raised to that, which understates the entropy of what is loosely bound.", "°C": [200, 300, 400], "rev-vdW-DF2_zero_point_change_on_adsorbing_eV": -0.03, "free_energy_of_adsorption_at_10_Pa_eV": {"rev-vdW-DF2": [-1.67, -1.35, -1.04], "r²SCAN+rVV10": [-2.0, -1.68, -1.37], "optB88-vdW": [-1.46, -1.15, -0.84], "RPBE": [0.52, 0.84, 1.15]}, "log10_rate_constant_per_s": {"rev-vdW-DF2": [-14.1, -8.3, -4.2], "r²SCAN+rVV10": [-17.6, -11.2, -6.7], "optB88-vdW": [-11.9, -6.5, -2.7], "RPBE": [9.2, 10.9, 12.1], "range": [26.8, 22.1, 18.8], "range_without_RPBE": [5.7, 4.7, 4.0]}}, "in_rev-vdW-DF2": {"bonded": "Al to 1 Al and 2 Rh; C to 1 Rh (×4); I to 1 Rh (×2)", "bonds_to_the_slab_Å": {"Al1–Rh(s)": [2.55, 2.55], "Al1–Al(s)": [2.6], "C4–Rh(s)": [2.29], "C6–Rh(s)": [2.25], "C8–Rh(s)": [2.25], "C10–Rh(s)": [2.29], "I12–Rh(s)": [2.9], "I13–Rh(s)": [2.9]}, "own_bonds_Å": {"Al1–C2": 2.04, "C2–C4": 1.52, "C4–C6": 1.43, "C6–C8": 1.49, "C2–C10": 1.52, "C8–C10": 1.43, "Al1–I12": 2.64, "Al1–I13": 2.63}, "bader_charge_e": -0.06, "bader_charges_e": {"Al1": 1.93, "C2": -0.62, "C4": -0.12, "C6": -0.15, "C8": -0.15, "C10": -0.12, "I12": -0.52, "I13": -0.53}, "work_function_eV": {"clean": 5.05, "with_it": 4.12}, "d_band_centre_of_the_bonded_atoms_when_clean_eV": -1.61, "largest_move_of_a_slab_atom_Å": 0.23, "wavenumbers_cm-1": "23 35 46 55 66 94 140 150 213 214 285 301 336 352 380 569 576 745 756 797 805 878 911 919 956 959 984 1033 1043 1137 1221 1284 1314 1356 2824 3065 3073 3083 3087", "poses_and_their_eV_above_it_on_the_structures_mesh": [["Al to 1 Al and 2 Rh; C to 1 Rh (×4); I to 1 Rh (×2)", 0.0], ["C to 1 Rh (×4)", 1.87]], "structure_Å": "Al1 0.00 0.00 1.90; C2 -1.59 1.13 2.47; H3 -1.49 1.06 3.57; C4 -3.01 0.67 2.15; H5 -3.38 -0.26 2.57; C6 -3.85 1.82 2.03; H7 -4.87 1.85 2.40; C8 -2.99 3.03 2.02; H9 -3.36 3.99 2.40; C10 -1.63 2.62 2.15; H11 -0.87 3.28 2.56; I12 -0.51 -2.46 2.72; I13 2.15 1.27 2.73; Al(s) -1.21 0.86 -0.23; Rh(s) -0.34 -1.61 -0.04; Rh(s) 1.41 0.86 -0.05; Rh(s) -3.74 0.88 -0.01; Rh(s) -2.07 3.24 -0.02"}, "doubts": ["Some of these results are doubtful; see the notes after them."], "notes_on_the_results": {"doubts": ["It has a ring that lies on the slab, and holds its Al by only one carbon, so it's well on the way to splitting.", "In DFT 4 of its 6 starts didn't stay whole, and the lowest of those became Al(Cp)* + 2 I*, so this minimum may be a high and short-lived one, whose energy is no guide to how strongly the face binds it."]}, "run_times": ["a search for a fragment's poses with the learned potential PET-MAD (77 atoms): 1,754 s on 16 vCPUs (Intel Xeon).", "relaxations with a learned potential, and not DFT (77 atoms): 22 s on one shared H100.", "rev-vdW-DF2 relaxation of a slab, 7 runs (64 to 77 atoms): 21 to 708 s each on 16 vCPUs (AMD EPYC, Intel Xeon).", "rev-vdW-DF2 single point on a slab, with a search for lower electronic states, 3 runs (64 to 77 atoms): 12 to 297 s each on 16 vCPUs (AMD EPYC).", "r²SCAN+rVV10 single point on a slab, with a search for lower electronic states, 2 runs (64 to 77 atoms): 72 to 211 s each on 16 vCPUs (AMD EPYC, Intel Xeon).", "optB88-vdW single point on a slab, with a search for lower electronic states, 2 runs (64 to 77 atoms): 21 to 133 s each on 16 vCPUs (AMD EPYC, Intel Xeon).", "RPBE single point on a slab, with a search for lower electronic states, 2 runs (64 to 77 atoms): 18 to 28 s each on 16 vCPUs (AMD EPYC).", "rev-vdW-DF2 force constants of an adsorbate by finite differences in the DFT code, 3 runs (77 atoms): 267 to 483 s each on 16 vCPUs (AMD EPYC, Intel Xeon)."]}